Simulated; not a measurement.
{"formula": "CaNi2O3(O2)", "space_group": "Pmmn", "property": "dielectric response", "method": {"name": "r²SCAN+U (U = 2.4 eV on Ni) finite displacements for the vibrations and the Born charges, by forces and Berry phases, and PBEsol+U (U = 6.2 eV on Ni) perturbation theory for the electronic permittivity, at 0 K, in its magnetic order and averaged over that order's domains", "program": "dft", "known_error": "In our tests on magnetic insulators, nearly all with a U, PBEsol's electronic permittivity on its own structures was typically 17% above the measured one (17 crystals, whose mean errors ran from 5 to 40%), and in CrN, where it stood in as it does here, both permittivities were about 35% above those of one measured film."}, "notes": ["The remaining notes are on the crystal's structure and ground state.", "In our tests on oxides, the gap in r²SCAN with a U missed measured ones by 0.5 eV on average, and was about as often too wide as too narrow.", "r²SCAN+U can choose the wrong magnetic order, or give one to a crystal that really has none.", "With a U, an order of the d orbitals can distort a crystal far more than it really does."], "caution": "Some of these results are doubtful; see the notes after them.", "values": {"static_permittivity": null, "electronic_permittivity": null, "ionic_permittivity": null, "refractive_index": null, "principal_refractive_indices": null, "birefringence": null, "reflectance_below_the_gap": null, "electronic_polarisability_Å3_per_formula_unit": null, "static_permittivity_tensor": null, "electronic_permittivity_tensor": null, "born_charges_e": null, "infrared_active_frequencies_cm-1": null, "permittivity_that_each_adds": null, "other_optical_frequencies_cm-1": null, "highest_polar_longitudinal_frequency_cm-1": null}, "structure": {"origin_choice": 2, "cell": {"a": 3.633, "b": 10.411, "c": 5.434}, "sites": [["Ca", "2a", 0.25, 0.25, 0.0583], ["Ni", "4e", 0.25, 0.6002, 0.5134], ["O", "2b", 0.25, 0.75, 0.6811], ["O", "4e", 0.25, 0.068, 0.3955], ["O", "4e", 0.25, 0.6792, 0.1881]], "relaxed_in": "r²SCAN+U (U = 2.4 eV on Ni)", "starting_structure": "a calculated one from the Alexandria database"}, "ground_state": {"method": "r²SCAN+U", "program": "dft", "energy_above_hull_meV_per_atom": 124, "magnetic_order": "antiferromagnetic"}, "notes_on_the_results": {"notes": ["Perturbation theory here doesn't take r²SCAN with spin, so the electronic permittivity is PBEsol+U's, on the same structure. HSE06 gave no electronic permittivity. One of its runs stopped before its end. So PBEsol stood in for HSE06, with a U of 6.2 eV on Ni. In our tests PBEsol+U's value was 8 to 34% above HSE06's in seven magnets, and 81% in one with a narrow gap, so it doesn't compare well with another crystal's in HSE06.", "The numbers that follow are only as calculated, and are too unsure to count as results. In PBEsol+U the gap is only 0.10 eV, just under our limit of 0.1 eV, below which the response to a field may not be converged.", "Electronic permittivity ε∞, with the ions held: 30.29 along a, 9.36 along b and 5.18 along c, with a mean of 14.94. Well below the gap and above the vibrations, the mean gives a refractive index of 3.866, and the birefringence is 3.227.", "Born charges in e, as means over directions: Ca +2.62 (principal values +1.74, +2.79 and +3.32), Ni +2.87 (principal values +0.97, +3.09 and +4.54), O1 −1.47 (principal values −2.61, −1.12 and −0.69), O2 −2.33 (principal values −4.28, −2.01 and −0.69), O3 −1.12 (principal values −1.40, −1.31 and −0.63).", "Static permittivity, with the ions free and the cell held: 39.3 along a, 12.9 along b and 8.60 along c, with a mean of 20.3. Of the 5.31 that the ions add to the mean permittivity, 1.90 comes from the vibration at 491 cm⁻¹ (kinetic energy 77% O and 22% Ni), 0.92 from that at 300 cm⁻¹ (60% O and 40% Ca) and 0.45 from that at 253 cm⁻¹ (45% Ca, 37% Ni and 19% O). The lowest vibration that adds 0.1 or more is at 94 cm⁻¹ (47% Ni, 42% O and 12% Ca), and adds 0.16. The polar vibrations' mean frequency, weighted by what each adds and taken over inverse squares, is 265 cm⁻¹.", "Optical vibrations at Γ, without the longitudinal shift, run from 90 to 837 cm⁻¹, and number 45. The lowest optical vibration's kinetic energy is 45% Ni, 28% Ca and 27% O, and the highest one's 100% O. With the field that a long polar wave brings, the highest frequency in any direction is 837 cm⁻¹.", "A comparison in PBEsol, with a U of 6.2 eV on Ni, on the crystal relaxed again, gave no result. In PBEsol+U the crystal has no gap, so it screens a steady field completely. That relaxation, and any run in PBEsol with phonons or Berry phases, count in this record's times, but not in its values.", "The remaining notes are on the crystal's structure and ground state.", "The crystal's relaxation began in space group Cmcm with 16 atoms in the primitive cell, and didn't keep that symmetry."]}, "run_times": {"this_property": ["r²SCAN+U finite-difference Γ-point phonons with their ground state (32 atoms, 96 k-points, spin-polarised): 25 min on 16 vCPUs (AMD EPYC).", "r²SCAN+U single point with Berry-phase polarisation, 27 runs (32 atoms, 144 k-points, spin-polarised): 36 s to 2.8 min each on 16 vCPUs (AMD EPYC), summing to 54 min.", "HSE06 single point (32 atoms, 24 k-points, spin-polarised): 56 min on 16 vCPUs (AMD EPYC).", "HSE06 DFPT permittivity and Born charges with their ground state, unfinished (32 atoms, 24 k-points, spin-polarised): 10 h on 32 vCPUs (AMD EPYC).", "PBEsol+U single point, 2 runs (32 atoms, 32 k-points, spin-polarised): 37 to 38 s each on 4 vCPUs (AMD EPYC).", "PBEsol+U single point, 2 runs (32 atoms, 224 k-points, spin-polarised): 30 to 41 s each on 16 vCPUs (AMD EPYC).", "PBEsol+U search for the lowest filling of the orbitals (32 atoms, 8 k-points, spin-polarised, light settings): 2.9 min on 4 vCPUs (AMD EPYC).", "PBEsol+U single point with band energies, 4 runs (32 atoms, 224 k-points, spin-polarised): from 29 s (bands at 5 k-points) to 94 s (bands at 156 k-points) on 16 vCPUs (AMD EPYC), summing to 4.1 min.", "PBEsol+U DFPT permittivity and Born charges with their ground state (32 atoms, 96 k-points, 320-point k-mesh for the density and further k-points of its own for the field's response, spin-polarised): 11 min on 32 vCPUs (Intel Xeon).", "PBEsol+U relaxation (32 atoms, 96 k-points, spin-polarised, 7 steps): 44 s on 16 vCPUs (AMD EPYC).", "Together these used 363 vCPU-hours."]}}